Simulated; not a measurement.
{"formula": "Ni2Pt", "space_group": "Immm", "property": "optical response and colour of a metal", "method": {"name": "r²SCAN", "program": "dft", "known_error": "In our tests on 21 metals, its reflectance near 633 nm missed the measured one by 4 percentage points in the median, but by 19 to 28 in copper, TiN and AuAl₂, and in an earlier test by 38 in VN."}, "notes": ["The spectrum is that of independent particles, without local fields or spin–orbit coupling. The free electrons' damping isn't calculated, but taken as 0.1 eV. The transitions between bands are smeared by 0.1 eV, and their lifetimes, which would smooth peaks and dips, are left out.", "A reflectance is a flat surface's at normal incidence, and the colour is that of its mirror reflection in daylight. They and ε are means over polarisations. The film is free-standing and has that mean ε, and the sunlight is AM1.5G. The sphere is far smaller than the wavelength, and a value for a range is a mean over photon energy.", "These are the figures of the magnetic order that is given, and can change much with that order. The plasma energy and colour can be far off if the moments are false.", "The lowest plasmon is taken as the first energy at which ε₁ rises through zero with an ε₂ under 2, or under 5 if that zero is sharp.", "The remaining notes are on the crystal's structure and ground state.", "r²SCAN can give a metal moments that are too large, or that the real one lacks, and can choose the wrong order."], "structure": {"cell": {"a": 2.66, "b": 3.577, "c": 7.769}, "sites": [["Ni", "4i", 0, 0, 0.3293], ["Pt", "2a", 0, 0, 0]], "relaxed_in": "r²SCAN", "starting_structure": "a calculated one from the Alexandria database"}, "values": {"unscreened_plasma_energy_of_free_electrons_eV": 6.72, "least_unscreened_plasma_energy_over_polarisations_eV": 6.56, "polarisation_of_plasmon_and_onset": "none, as they are those of the mean ε", "lowest_plasmon_eV": null, "interband_onset_eV": null, "reflectance_percent": {"450 nm": 69, "550 nm": 69, "633 nm": 72, "650 nm": 72}, "permittivity_at_633_nm": {"ε1": -17, "ε2": 25}, "interband_ε2": {"0.5 eV": 70, "0.75 eV": 43, "1 eV": 37, "1.25 eV": 38, "1.5 eV": 36, "2 eV": 23, "3 eV": 10, "5 eV": 5.2}, "plasmonic_quality_−ε1/ε2_at_633_nm": 0.68, "colour_CIELAB": {"L*": 87, "a*": 1, "b*": 1, "C*": 1}, "sunlight_absorbed_by_an_opaque_piece_percent": 27, "daylight_through_a_10_nm_film_percent": 18, "width_of_hyperbolic_range_eV": 0.0, "absorption_of_a_small_sphere_in_water_um2_per_um3": {"400 to 700 nm": 13, "700 to 1350 nm": 3.2}, "mean_interband_ε2_from_800_to_2500_nm": 42}, "ground_state": {"method": "r²SCAN", "program": "dft", "energy_above_hull_meV_per_atom": 15, "magnetic_order": "ferromagnetic"}, "notes_on_the_results": {"notes": ["The free electrons' plasma energy is 6.72 eV (7.0 along a, 6.6 along b and 6.6 along c). The mean ε₁ first rises through zero at 7.72 eV, but with an ε₂ of 3.1 that is too damped to count as a plasmon. With such a loss a zero counts only if its width is under a fifth of its energy, and this one's width is 4.73 eV. The mean ε has no plasmon up to 24 eV.", "The mean ε₂ of the transitions between bands is already over 1 at 0.3 eV, the lowest energy that is looked at, so no onset is given.", "At 633 nm, depending on the polarisation, it reflects 73% along a, 72% along b and 69% along c, a contrast of 4 points.", "The absorption of a small sphere of it in water has no strong, clear peak between 0.5 and 5 eV, but rises to 99 μm² per μm³ by 5 eV. The sphere's plasmon needs ε₁ near −3.5 and a small ε₂.", "From 7.65 eV to 8 eV, the highest that is looked at, ε₁ is negative for one polarisation and positive for another. But to count as hyperbolic it has to be larger in size than ε₂ in both, and no such range is 0.05 eV wide. Within that stretch it comes nearest at 7.75 eV, where ε is −0.19 + 3.4i along a, 0.17 + 3.1i along b and 0.13 + 3.0i along c.", "The remaining notes are on the crystal's structure and ground state.", "Another structure of this formula, one from Alexandria in space group Cmcm, lies 8 meV per atom below the crystal."]}, "run_times": {"this_property": ["r²SCAN single point with independent-particle optics (3 atoms, 6,000 k-points, 58 bands, k·p interpolation between the k-points, spin-polarised): 92 s on 16 vCPUs (AMD EPYC)."]}}